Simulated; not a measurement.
{"formula": "Al3O4F", "space_group": "Cc", "property": "elastic stiffness", "method": {"name": "r²SCAN, from the stresses under strains of about 1% with the atoms relaxed, at 0 K", "program": "dft", "known_error": "In our tests of r²SCAN on semiconductors and insulators without moments, the bulk modulus was typically 6% from the measured one (167 crystals), and the shear modulus 4%, mostly too high (57)."}, "notes": ["The constants are the independent ones, in Voigt's notation, with x along a and y in the plane of a and b.", "The first three moduli are a polycrystal's, as Hill's means of Reuss's and Voigt's bounds, and they give the sound speeds and the Debye temperature. The hydrostatic bulk modulus is a single crystal's, in the limit of zero pressure. The minimum conductivity is Cahill's estimate of what vibrations alone would carry in the same solid fully disordered, at high temperature, and isn't the crystal's.", "An elastically stable crystal can still have unstable vibrations.", "The remaining notes are on the crystal's structure and ground state.", "The gap in r²SCAN is typically 20 to 30% too narrow, by our tests."], "structure": {"cell": {"a": 9.597, "b": 4.775, "c": 6.665, "beta": 110.49}, "sites": [["Al", "4a", 0, 0.006, 0], ["Al", "4a", 0.1029, 0.489, 0.2036], ["Al", "4a", 0.3559, 0.0183, 0.2694], ["O", "4a", 0.0619, 0.3396, 0.4364], ["O", "4a", 0.1775, 0.1646, 0.1465], ["O", "4a", 0.3996, 0.1667, 0.5461], ["O", "4a", 0.4828, 0.3096, 0.2388], ["F", "4a", 0.287, 0.3383, 0.8327]], "relaxed_in": "r²SCAN", "starting_structure": "a calculated one from the Alexandria database"}, "values": {"bulk_modulus_GPa": 204, "shear_modulus_GPa": 124, "young_modulus_GPa": 308, "poisson_ratio": 0.25, "elastically_stable": true, "elastic_constants_GPa": {"C11": 328, "C12": 109, "C13": 127, "C22": 434, "C23": 107, "C33": 396, "C44": 131, "C55": 117, "C66": 106, "C15": -3.3, "C25": 12.3, "C35": -21.1, "C46": -2.0}, "density_g_per_cm3": 3.81, "hydrostatic_bulk_modulus_GPa": 203, "bulk_modulus_bounds_GPa": [203, 205], "shear_modulus_bounds_GPa": [122, 125], "universal_anisotropy_index": 0.14, "bulk_over_shear_modulus": 1.65, "young_moduli_along_x_y_z_GPa": [274, 383, 332], "linear_compressibilities_along_x_y_z_per_TPa": [1.99, 1.42, 1.51], "longitudinal_sound_speed_km_per_s": 9.84, "transverse_sound_speed_km_per_s": 5.7, "mean_sound_speed_km_per_s": 6.32, "debye_temperature_K": 907, "minimum_lattice_thermal_conductivity_W_per_m_K": 2.7}, "ground_state": {"method": "r²SCAN", "program": "dft", "energy_above_hull_meV_per_atom": 74, "magnetic_order": "none"}, "run_times": {"this_property": ["r²SCAN relaxation in a fixed cell for the elastic constants, 9 runs (16 atoms, 144 k-points): from 8 s to 24 s (both of those: 4 steps) on 16 vCPUs, summing to 2.3 min."]}}